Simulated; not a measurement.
{"material": "NaCu4Sb2", "space_group": "R-3m (166)", "method": "Plane-wave PAW DFT in our DFT code, on a perfect, fully ordered crystal, which may really be disordered, or stable only at another pressure or temperature. The main method, r²SCAN, relaxed it at 0 K within its space group, and searched its primitive cell for a lower electronic or magnetic state. Its Fermi surface is in r²SCAN, PBEsol, LAK (the meta-GGA of Lebeda, Aschebrock and Kümmel), HSE06 and r²SCAN with spin–orbit coupling, all from that structure and any moments, with no further search. Spin–orbit coupling is left out unless it's named. The interpolated bands were cut into sheets at a row of energies, for a thermal mean at 295 K, and Chambers's formula was summed over the electrons' semiclassical orbits on them, without magnetic breakdown. Except in any section on phonons, the scattering isn't calculated. Every state is assumed to have either the same mean free path λ or the same relaxation time, whose size then cancels from the weak-field Hall coefficient. The Hall tensors for assumed scattering in r²SCAN, PBEsol, LAK, HSE06 and r²SCAN with spin–orbit coupling, at 295 and 0 K, and any bands' parts of them, come instead from further runs, in which our own code summed the weak-field limit of Chambers's formula over the sheets' triangles, with no orbits. Those sheets were cut at the usual accuracy.", "definitions": "The Hall tensor R is that of E = (R B) × J, and is negative for electrons. Its mean is a third of its trace. The Hall density is 1/|eR|, from that mean, and counts the carriers only for a single round pocket. ρλ is the resistivity times an equal path, and its mean is that of the mean conductivity. The Hall mobility is the size of the mean R over the mean resistivity, so in an anisotropic metal it mixes directions. It's left out where the anisotropy is extreme, or puts it above the mobility for every choice of axes. The ballistic conductance is per area of the named plane. x lies along a, y in the plane of a and b, and z at right angles to both.", "tests": "Our tests, as shares of a Hall tensor's largest component (or of 0.5e-10 m³/C, if that is more), for assumed scattering: in the main method, finer meshes and sheets moved about 4,000 metals' tensors at 0 K by a median 0.3%, about one in 100 by over 10%, and the worst by 56%. Our own sum over the triangles stands in for the orbits where the usual sheets failed, where ρλ differs over tenfold between directions, or where the tensors at 0 and 295 K lie very far apart. In PBEsol, VASP with BoltzTraP2 repeated 131 cells of up to 8 atoms within a median 2.5% for equal paths and 5% for equal times, though a tenth were over about 20% off, and the worst 73%. The finer settings moved the mean transverse magnetoresistance at 100 T nm by a median 0.3% of itself and up to 20%, where it's over 0.001%. HSE06's k-mesh is twice as coarse as the others', and neither it nor the phonons' meshes were tested.", "lab_check": "Our Hall coefficients missed their lab check, which was fixed beforehand for equal paths. In 15 nonmagnetic compounds at room temperature, two of them silicides and none an aluminide, the main method's differed from the measured ones by a median 59%, with one sign wrong, and 5 of 14 elements' signs were wrong too. For equal times the compounds' differed by 57%, with no sign wrong. With the phonons' own scattering they differed by 39%, with no sign wrong, in the 14 that gave a value. Most of the measurements are of films or were read off figures, and three doubtful ones were left out. Other studies of three of our worst misses, which we looked for only afterwards, differ from those used by up to tenfold and lie nearer to ours, so these figures may overstate our errors up to twofold.", "doubts": ["Some of these results are doubtful; see the notes after them."], "with_the_phonons'_scattering": "Its phonons weren't calculated, so its stability is unchecked too.", "Hall_coefficient_at_295_K_for_assumed_scattering_1e-10_m3_C": {"r²SCAN": {"equal_mean_free_paths": {"field along a": 18.2, "field along c": 4.92, "mean": 13.8}, "equal_relaxation_times": {"field along a": -3.78, "field along c": 4.14, "mean": -1.14}}, "PBEsol": {"equal_mean_free_paths": {"field along a": 16.2, "field along c": 3.97, "mean": 12.1}, "equal_relaxation_times": {"field along a": -4.72, "field along c": 3.44, "mean": -2.0}}, "LAK": {"equal_mean_free_paths": {"field along a": 18.2, "field along c": 5.2, "mean": 13.9}, "equal_relaxation_times": {"field along a": -2.13, "field along c": 4.39, "mean": 0.044}}, "HSE06": {"equal_mean_free_paths": {"field along a": 15.9, "field along c": 5.78, "mean": 12.5}, "equal_relaxation_times": {"field along a": -0.314, "field along c": 4.68, "mean": 1.35}}, "r²SCAN with spin–orbit coupling": {"equal_mean_free_paths": {"field along a": 17.1, "field along c": 5.05, "mean": 13.1}, "equal_relaxation_times": {"field along a": -4.6, "field along c": 3.94, "mean": -1.75}}}, "its_mean_for_equal_paths": {"sign": "All 5 methods with a value have it positive, though they share that assumption.", "range_across_methods_1e-10_m3_C": 1.8, "as_percent_of_their_mean_size": 14.0, "equal_times_give_the_opposite_sign_in": ["r²SCAN", "PBEsol", "r²SCAN with spin–orbit coupling"]}, "from_that_mean": {"LAK": {"sign": "as of holes", "Hall_density_1e22_per_cm3": 0.45, "Hall_density_per_atom": 0.0848}, "HSE06": {"sign": "as of holes", "Hall_density_1e22_per_cm3": 0.499, "Hall_density_per_atom": 0.0941}}, "by_band_in_r²SCAN_for_equal_paths": {"about": "The bands near the Fermi level, upwards in energy, but for those with next to no part. Two that a screw axis sticks together on a face of the zone count as one.", "bands": [{"percent_of_the_conductivity": 11.8, "part_of_the_mean_Hall_coefficient_1e-10_m3_C": 0.573}, {"percent_of_the_conductivity": 15.0, "part_of_the_mean_Hall_coefficient_1e-10_m3_C": 1.1}, {"percent_of_the_conductivity": 20.1, "part_of_the_mean_Hall_coefficient_1e-10_m3_C": 0.594}, {"percent_of_the_conductivity": 53.1, "part_of_the_mean_Hall_coefficient_1e-10_m3_C": 11.6}, {"percent_of_the_conductivity": 0.0, "part_of_the_mean_Hall_coefficient_1e-10_m3_C": -0.009}]}, "magnetoresistance": {"about": "The rise of the resistivity in a field, in % and to no finer than 0.001, for equal paths. It depends only on the field times the path. A mean is over fields and currents along x, y and z. These values have no lab check.", "transverse_mean": {"r²SCAN": {"100 T nm": 1.7, "1000 T nm": 52.0}, "PBEsol": {"100 T nm": 2.1, "1000 T nm": 60.0}, "LAK": {"100 T nm": 1.5, "1000 T nm": 48.0}, "HSE06": {"100 T nm": 1.4, "1000 T nm": 46.0}, "r²SCAN with spin–orbit coupling": {"100 T nm": 1.6, "1000 T nm": 50.0}}, "longitudinal_mean": {"r²SCAN": {"100 T nm": 1.3, "1000 T nm": 22.0}, "PBEsol": {"100 T nm": 1.4, "1000 T nm": 24.0}, "LAK": {"100 T nm": 1.3, "1000 T nm": 22.0}, "HSE06": {"100 T nm": 1.3, "1000 T nm": 26.0}, "r²SCAN with spin–orbit coupling": {"100 T nm": 1.2, "1000 T nm": 21.0}}, "in_r²SCAN_at_100_T_nm": {"field along x": {"current along x": 0.091, "current along y": 0.13, "current along z": 3.1}, "field along y": {"current along x": 0.12, "current along y": 0.098, "current along z": 3.1}, "field along z": {"current along x": 1.9, "current along y": 1.9, "current along z": 3.8}}}, "Fermi_surface": {"r²SCAN": {"rho_lambda_1e-16_ohm_m2": {"along a": 14.1, "along c": 766.0, "mean": 20.9}, "mean_speed_1e5_m_s": 8.35, "ballistic_conductance_1e15_S_m2": {"(0001)": 0.0458, "(10-10)": 0.466, "(11-20)": 0.443, "(10-11)": 0.461}}, "PBEsol": {"rho_lambda_1e-16_ohm_m2": {"along a": 13.6, "along c": 501.0, "mean": 20.2}, "mean_speed_1e5_m_s": 8.04, "ballistic_conductance_1e15_S_m2": {"(0001)": 0.0543, "(10-10)": 0.481, "(11-20)": 0.46, "(10-11)": 0.476}}, "LAK": {"rho_lambda_1e-16_ohm_m2": {"along a": 14.2, "along c": 954.0, "mean": 21.2}, "mean_speed_1e5_m_s": 8.46, "ballistic_conductance_1e15_S_m2": {"(0001)": 0.0421, "(10-10)": 0.46, "(11-20)": 0.438, "(10-11)": 0.456}}, "HSE06": {"rho_lambda_1e-16_ohm_m2": {"along a": 14.7, "along c": 1210.0, "mean": 21.9}, "mean_speed_1e5_m_s": 10.1, "ballistic_conductance_1e15_S_m2": {"(0001)": 0.0383, "(10-10)": 0.447, "(11-20)": 0.421, "(10-11)": 0.443}}, "r²SCAN with spin–orbit coupling": {"rho_lambda_1e-16_ohm_m2": {"along a": 14.2, "along c": 770.0, "mean": 21.1}, "mean_speed_1e5_m_s": 8.18, "ballistic_conductance_1e15_S_m2": {"(0001)": 0.0458, "(10-10)": 0.462, "(11-20)": 0.438, "(10-11)": 0.457}}}, "at_0_K": {"Hall_coefficient_1e-10_m3_C": {"r²SCAN": {"equal_mean_free_paths": {"field along a": 16.8, "field along c": 5.26, "mean": 13.0}, "equal_relaxation_times": {"field along a": -3.93, "field along c": 4.14, "mean": -1.24}}}, "largest_change_of_a_component_with_finer_meshes_and_sheets_in_r²SCAN": {"equal_mean_free_paths": {"1e-10_m3_C": 0.044, "percent_of_the_largest_component": 0.3}, "equal_relaxation_times": {"1e-10_m3_C": 0.012, "percent_of_the_largest_component": 0.3}}}, "copper_calculated_likewise": {"Hall_coefficient_at_295_K_1e-10_m3_C": {"with_the_phonons'_scattering": {"r²SCAN": -0.399, "PBEsol": -0.389, "RPBE": -0.477}, "equal_mean_free_paths": {"r²SCAN": -0.357, "PBEsol": -0.358, "LAK": -0.35, "HSE06": -0.375}, "equal_relaxation_times": {"r²SCAN": -0.452, "PBEsol": -0.453, "LAK": -0.444, "HSE06": -0.472}}, "transverse_magnetoresistance_at_100_T_nm_percent": {"r²SCAN": 0.027, "PBEsol": 0.027, "LAK": 0.027, "HSE06": 0.028}}, "structure_in_r²SCAN": {"conventional_cell": {"lengths_A": [4.2395, 4.2395, 25.4236], "angles_deg": [90.0, 90.0, 120.0]}, "primitive_vectors_A": [[2.1197, 1.2238, 8.4745], [-2.1197, 1.2238, 8.4745], [0.0, -2.4477, 8.4745]], "fractional_sites": [["Na", 0.0, 0.0, 0.0], ["Cu", 0.143, 0.143, 0.143], ["Cu", 0.857, 0.857, 0.857], ["Cu", 0.4505, 0.4505, 0.4505], ["Cu", 0.5495, 0.5495, 0.5495], ["Sb", 0.2481, 0.2481, 0.2481], ["Sb", 0.7519, 0.7519, 0.7519]]}, "notes_on_the_results": {"doubts": ["The mean Hall coefficient's sign depends on the scattering: r²SCAN's for equal paths is the opposite of that for equal times, and so may be wrong.", "In r²SCAN its ρλ differs 54-fold between directions, so a polycrystal's Hall coefficient can lie far from this mean.", "In r²SCAN, PBEsol, LAK, HSE06 and r²SCAN with spin–orbit coupling it conducts so poorly in some direction that the Hall components with the current or the Hall voltage along it, and so their mean, may be numerically unsure."]}, "run_times": ["r²SCAN relaxation of the crystal, with a search for lower electronic states, in our DFT code (7 atoms): 282 s on 32 vCPUs (Intel Xeon).", "r²SCAN Fermi sheets at 295 K, with their orbits in a magnetic field, in our DFT code (7 atoms): 140 s on 16 vCPUs (AMD EPYC 9755).", "r²SCAN Fermi sheets at 0 K, with their orbits in a magnetic field, in our DFT code, 2 runs (7 atoms): 30 to 50 s each on 16 vCPUs (AMD EPYC, AMD EPYC 9755).", "PBEsol Fermi sheets at 295 K, with their orbits in a magnetic field, in our DFT code (7 atoms): 74 s on 16 vCPUs (AMD EPYC).", "LAK Fermi sheets at 295 K, with their orbits in a magnetic field, in our DFT code (7 atoms): 60 s on 16 vCPUs (Intel Xeon).", "HSE06 Fermi sheets at 295 K, with their orbits in a magnetic field, in our DFT code (7 atoms): 140 s on 16 vCPUs (AMD EPYC).", "r²SCAN with spin–orbit coupling Fermi sheets at 295 K, with their orbits in a magnetic field, in our DFT code (7 atoms): 115 s on 16 vCPUs (AMD EPYC).", "r²SCAN Fermi sheets at 295 K, for the sum over their triangles, in our DFT code (7 atoms): 161 s on 16 vCPUs (Intel Xeon).", "PBEsol Fermi sheets at 295 K, for the sum over their triangles, in our DFT code (7 atoms): 410 s on 16 vCPUs (Intel Xeon).", "LAK Fermi sheets at 295 K, for the sum over their triangles, in our DFT code (7 atoms): 103 s on 16 vCPUs (AMD EPYC).", "HSE06 Fermi sheets at 295 K, for the sum over their triangles, in our DFT code (7 atoms): 708 s on 16 vCPUs (Intel Xeon).", "r²SCAN with spin–orbit coupling Fermi sheets at 295 K, for the sum over their triangles, in our DFT code (7 atoms): 350 s on 16 vCPUs (AMD EPYC).", "r²SCAN Fermi sheets at 0 K, for the sum over their triangles, in our DFT code (7 atoms): 90 s on 16 vCPUs (Intel Xeon)."]}